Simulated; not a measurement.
{"formula": "LaEuI4", "space_group": "C2/c", "property": "a calculation that gave no result", "of": {"calculation": "harmonic phonons", "settings": {"functional": "r2SCAN", "listed": true}}, "method": {"name": "harmonic phonons, for the crystal as relaxed in r²SCAN+rVV10", "program": "dft"}, "notes": ["The remaining notes are on the crystal's structure and ground state.", "r²SCAN can make the volume of a compound of divalent Eu 5% too small.", "r²SCAN puts europium's filled 4f states too high, so the real gap may be much wider than r²SCAN's. The ground state leaves out spin–orbit coupling, which may narrow or close its gap.", "r²SCAN+rVV10 can choose the wrong magnetic order, or give one to a crystal that really has none."], "caution": "Some of these results are doubtful; see the notes after them.", "structure": {"cell": {"a": 10.196, "b": 14.754, "c": 7.452, "beta": 125.15}, "sites": [["La", "4e", 0, 0.0003, 0.25], ["Eu", "4e", 0, 0.6348, 0.25], ["I", "8f", 0.1248, 0.1803, 0.0926], ["I", "8f", 0.1912, 0.4377, 0.2597]], "relaxed_in": "r²SCAN+rVV10", "starting_structure": "a measured one from the Crystallography Open Database"}, "ground_state": {"method": "r²SCAN+rVV10", "program": "dft", "energy_above_hull_meV_per_atom": 0, "magnetic_order": "antiferromagnetic"}, "notes_on_the_results": {"notes": ["The spectrum isn't settled, since in the runs for the forces the crystal didn't keep the energy or the gap with which it relaxed."]}, "run_times": {"this_calculation": ["r²SCAN+rVV10 single point (24 atoms, 64 k-points, spin-polarised): 98 s on 16 vCPUs (AMD EPYC)."]}}